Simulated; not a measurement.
{"property": "core-level binding energies and their shifts (XPS)", "surface": "Ru(0001), with a quarter layer of O in hcp hollows (2×2)", "species": "Co(CO)3(NO) (tricarbonyl(nitrosyl)cobalt), adsorbed whole. Its Co is bonded to 3 Ru of the surface; 3 of its C are each bonded to 3 Ru of the surface; 3 of its O are each bonded to 1 Ru of the surface.", "structure_from": "r²SCAN+rVV10 in our DFT code relaxed it, after a search with a learned potential. It's the lowest structure found in which the adsorbate stays whole, and its reactions, which may lead lower, weren't searched for. In that functional it lies at -3.55 eV from the clean slab and the free adsorbate.", "series": ["Core levels after adsorption of compounds of Co on Ru(0001), with a quarter layer of O in hcp hollows (2×2), changing the ligands", "Core levels after adsorption of Co(CO)3(NO) on the metals, nitrides and oxides that meet in selective deposition, changing the surface", "Core levels after adsorption of Co(CO)3(NO) on Ru(0001), changing how the surface is ended"], "slab": "The slab was cut from the bulk crystal, with 4 atomic layers. The lowest 2 are held at the bulk's places. Here its cell has 64 Ru, 8 O, Co, 3 C and N in all, on 1.01 nm², which makes 0.99 of the added species per nm².", "definition": "A binding energy is the energy that takes one electron out of that atom's core shell, with the other electrons relaxed and the nuclei held, as in the main line of an X-ray photoelectron spectrum (XPS). It counts from the Fermi level. For a shift from a gas, the clean face's work function is added. A shift is this line less the other, so that a positive one is a higher binding energy. Its initial-state part is the change in the depth of the shell's Kohn–Sham level without a hole, and its final-state part is the rest, which is negative where the hole is better screened. Satellites, multiplets and vibrations are left out.", "method": "Plane-wave PAW DFT in VASP 6.6.1, in r²SCAN, RPBE and PBEsol, all on that one structure, with a cutoff of 450 eV, real-space projectors, Gaussian smearing of 0.15 eV, a shifted 3×3 mesh, and the Coulomb kernel cut off across the vacuum. The PAW files are Ru, O, Co, C and N_GW. Each energy is the difference of two self-consistent total energies, with and without the hole (ΔSCF). The hole is spherical and has no spin, and the rest of the core is frozen. The runs have no spin. The electron goes to the Fermi level. Our own classical correction, for a charge and its mirror image with the calculated dipole, takes out the repulsion of the hole's periodic images. Charges are Bader's, from critic2, and count the hole's own. They're only a rough guide to a shift, since a hole makes its atom's basin swell, and the border between two atoms of one element moves easily. So a species' gain of Bader electrons overstates what the hole draws from the slab, most of all where its atom is bonded to the surface. A bond here is a distance within about 0.4 Å of the sum of two covalent radii.", "scale": "The calculation gives only differences, so each functional is made to match one measured line of each element, which no shift depends on: Co 2p3/2 at 778.06 eV from the Fermi level in CoTe₂ (as given by Shelke et al., 2025); O 1s at 539.9 eV in H2O gas (as given by Ozaki et al., 2016); C 1s at 290.84 eV in CH4 gas (as given by Wang and Chong, 2025); N 1s at 405.52 eV in NH3 gas (as given by Jana and Herbert, 2023); Ru 3d5/2 at 280 eV from the Fermi level in ruthenium (as given by the X-Ray Data Booklet).", "known_errors": "Our lab check was on faces of metals, clean and with atoms or small molecules. r²SCAN missed 19 measured shifts of the substrate's own top atoms by 0.07 eV on average, or 20% of their mean size (RPBE by 0.06 eV and PBEsol by 0.06 eV), and by 0.1 at most, and had the right sign in 15 of the 15 of 0.2 eV or more. It missed 34 binding energies by 0.20 eV on average, or 0.05% (RPBE by 0.26 eV and PBEsol by 0.27 eV), and by 0.7 at most. In a change of those from one species or surface to another it missed by 0.29 eV, or 23% of the changes' mean size. That met our own marks. It had no case like this one, with such a species on this sort of substrate, so these values' errors may be larger. A transition metal's own line in a compound is less sure: r²SCAN missed 6 measured shifts of Ti, Cr, Fe and Co between gases by 0.45 eV on average, or 18% (HSE06 by 0.30 eV). The scale of Co is set in a metallic crystal, and carries over to other materials less well. On such scales r²SCAN's binding energies of gases were off from measurements by -0.1 to +0.1 eV for Sn, -1.2 to -0.3 eV for Ti, -1.1 to -0.3 eV for Cr, +0.3 to +0.4 eV for Fe and +0.2 to +0.9 eV for Co (at most 0.3%), and no other element was tested. A distance between such a line and another element's has that error too, and shifts between like compounds should be surer. On the molecules by which we chose the PAW files, r²SCAN's shifts differed on average from those of all-electron PySCF, whose whole core relaxes, by 0.04 eV for Co (5%; 2 molecules; 0.17 eV in the final-state part alone), 0.03 eV for O (2%; 8 molecules; 0.05 eV in the final-state part alone), 0.05 eV for C (1%; 10 molecules; 0.03 eV in the final-state part alone), 0.04 eV for N (1%; 8 molecules; 0.02 eV in the final-state part alone) and 0.34 eV for Ru (5%; 3 molecules; 0.07 eV in the final-state part alone). In tests on Al, Cu or Ru, a line moved by 0.02 eV on average and 0.07 at most with the holes twice as far apart, at the same coverage (6 holes, in PBEsol); by 0.01 eV on average and 0.02 at most with a finer k-mesh (6 holes, in PBEsol); by 0.04 eV on average and 0.14 at most with a cutoff of 600 eV and exact projectors (6 holes, in r²SCAN). At the top of a tall species the holes' distance moved one by 0.11 eV. No thicker slab of a metal was tested. No shift of a surface species from a free molecule was checked against measurements, and such a one also has the error of the face's vacuum level. The lines are for this coverage, and include the field of the species in the other cells. In three PBEsol tests outside metals, a quarter of the coverage moved a line by 0.14 to 0.37 eV, or 14 to 27% of the species' change to the vacuum level. A line also depends on its structure: bonds 0.02 Å shorter moved one molecule's Hf 4f by 0.22 eV.", "substrate": {"about": "Its own lines are of a hole in a supercell of 96 atoms of the bulk crystal, at the slab's calculated lattice. The scales' crystals have lattices of their own, so even a pure metal's line can differ a little from the one that sets its scale.", "binding_energy_eV": {"Ru 3d5/2": {"r²SCAN": 279.99, "RPBE": 280.0, "PBEsol": 279.99}}, "clean_face's_work_function_eV": {"r²SCAN": 5.21, "RPBE": 5.02, "PBEsol": 5.3}, "work_function_with_the_species_in_r²SCAN_eV": 5.39}, "lines": [{"line": "Co 2p3/2", "atom": "Co1", "which_is": "Co in Co(CO)3(NO), bonded to N and 3 C, and to 3 Ru of the surface", "atoms_like_it_with_itself": 1, "bond_lengths_ang": {"N": [1.63], "C": [1.87, 1.87, 1.87], "surface Ru": [2.6, 2.6, 2.6]}, "height_over_the_clean_face's_outermost_heavy_atom_ang": 1.1, "binding_energy_eV": {"r²SCAN": 779.85, "RPBE": 779.86, "PBEsol": 779.87}, "shifts": [{"from": "free Co(CO)3(NO)'s Co bonded to N and 3 C", "eV": {"r²SCAN": -2.71, "RPBE": -2.69, "PBEsol": -2.52}, "initial-state_part_in_r²SCAN_eV": 0.04, "final-state_part_in_r²SCAN_eV": -2.75}], "in_r²SCAN": {"bader_charge_without_and_with_the_hole_e": [0.68, 0.5], "species'_gain_of_bader_electrons_with_the_hole": 0.96, "correction_for_the_hole's_images_already_included_eV": 0.0}}, {"line": "O 1s", "atom": "O2", "which_is": "O in Co(CO)3(NO), bonded to C, and to Ru of the surface", "atoms_like_it_with_itself": 3, "bond_lengths_ang": {"C": [1.23], "surface Ru": [2.18]}, "height_over_the_clean_face's_outermost_heavy_atom_ang": 0.9, "binding_energy_eV": {"r²SCAN": 530.97, "RPBE": 530.99, "PBEsol": 531.13}, "shifts": [{"from": "free Co(CO)3(NO)'s O bonded to C", "eV": {"r²SCAN": -3.91, "RPBE": -3.85, "PBEsol": -3.65}, "initial-state_part_in_r²SCAN_eV": -0.56, "final-state_part_in_r²SCAN_eV": -3.35}], "in_r²SCAN": {"bader_charge_without_and_with_the_hole_e": [-1.09, -0.73], "species'_gain_of_bader_electrons_with_the_hole": 0.86, "correction_for_the_hole's_images_already_included_eV": 0.0}}, {"line": "C 1s", "atom": "C3", "which_is": "C in Co(CO)3(NO), bonded to O and Co, and to 3 Ru of the surface", "atoms_like_it_with_itself": 3, "bond_lengths_ang": {"O": [1.23], "Co": [1.87], "surface Ru": [2.16, 2.17, 2.17]}, "height_over_the_clean_face's_outermost_heavy_atom_ang": 0.4, "binding_energy_eV": {"r²SCAN": 285.41, "RPBE": 285.4, "PBEsol": 285.61}, "shifts": [{"from": "free Co(CO)3(NO)'s C bonded to O and Co", "eV": {"r²SCAN": -3.25, "RPBE": -3.09, "PBEsol": -2.94}, "initial-state_part_in_r²SCAN_eV": 0.26, "final-state_part_in_r²SCAN_eV": -3.51}], "in_r²SCAN": {"bader_charge_without_and_with_the_hole_e": [0.51, -0.2], "species'_gain_of_bader_electrons_with_the_hole": 1.09, "correction_for_the_hole's_images_already_included_eV": 0.0}}, {"line": "N 1s", "atom": "N4", "which_is": "N in Co(CO)3(NO), bonded to O and Co", "atoms_like_it_with_itself": 1, "bond_lengths_ang": {"O": [1.15], "Co": [1.63]}, "height_over_the_clean_face's_outermost_heavy_atom_ang": 2.7, "binding_energy_eV": {"r²SCAN": 400.37, "RPBE": 400.23, "PBEsol": 400.43}, "shifts": [{"from": "free Co(CO)3(NO)'s N bonded to O and Co", "eV": {"r²SCAN": -2.93, "RPBE": -2.99, "PBEsol": -2.84}, "initial-state_part_in_r²SCAN_eV": 0.26, "final-state_part_in_r²SCAN_eV": -3.19}], "in_r²SCAN": {"bader_charge_without_and_with_the_hole_e": [0.29, -0.3], "species'_gain_of_bader_electrons_with_the_hole": 1.0, "correction_for_the_hole's_images_already_included_eV": 0.0}}, {"line": "O 1s", "atom": "O5", "which_is": "O in Co(CO)3(NO), bonded to N", "atoms_like_it_with_itself": 1, "bond_lengths_ang": {"N": [1.15]}, "height_over_the_clean_face's_outermost_heavy_atom_ang": 3.9, "binding_energy_eV": {"r²SCAN": 532.58, "RPBE": 532.59, "PBEsol": 532.72}, "shifts": [{"from": "free Co(CO)3(NO)'s O bonded to N", "eV": {"r²SCAN": -2.46, "RPBE": -2.51, "PBEsol": -2.37}, "initial-state_part_in_r²SCAN_eV": 0.39, "final-state_part_in_r²SCAN_eV": -2.85}], "in_r²SCAN": {"bader_charge_without_and_with_the_hole_e": [-0.46, -0.45], "species'_gain_of_bader_electrons_with_the_hole": 0.95, "correction_for_the_hole's_images_already_included_eV": -0.01}}, {"line": "Ru 3d5/2", "atom": "Ru6", "which_is": "surface Ru bonded to O and 9 Ru, and to 2 C and Co of the species", "atoms_like_it_with_itself": 3, "bond_lengths_ang": {"O": [2.05], "Ru": "2.72 to 2.79", "species C": [2.17, 2.17], "species Co": [2.6]}, "height_over_the_clean_face's_outermost_heavy_atom_ang": -1.0, "binding_energy_eV": {"r²SCAN": 280.21, "RPBE": 280.22, "PBEsol": 280.21}, "shifts": [{"from": "the substrate's own line", "eV": {"r²SCAN": 0.22, "RPBE": 0.22, "PBEsol": 0.22}, "initial-state_part_in_r²SCAN_eV": 0.23, "final-state_part_in_r²SCAN_eV": -0.01}], "in_r²SCAN": {"bader_charge_without_and_with_the_hole_e": [0.37, 0.04], "correction_for_the_hole's_images_already_included_eV": 0.0}}, {"line": "Ru 3d5/2", "atom": "Ru7", "which_is": "surface Ru bonded to 9 Ru, and to C and O of the species", "atoms_like_it_with_itself": 3, "bond_lengths_ang": {"Ru": "2.56 to 2.74", "species C": [2.16], "species O": [2.18]}, "height_over_the_clean_face's_outermost_heavy_atom_ang": -1.2, "binding_energy_eV": {"r²SCAN": 279.79, "RPBE": 279.81, "PBEsol": 279.82}, "shifts": [{"from": "the substrate's own line", "eV": {"r²SCAN": -0.2, "RPBE": -0.19, "PBEsol": -0.17}, "initial-state_part_in_r²SCAN_eV": -0.18, "final-state_part_in_r²SCAN_eV": -0.02}], "in_r²SCAN": {"bader_charge_without_and_with_the_hole_e": [0.19, -0.13], "correction_for_the_hole's_images_already_included_eV": 0.0}}], "agreement_of_the_functionals": {"shifts_whose_sign_they_agree_on": 7, "shifts_whose_sign_they_disagree_on": 0, "their_mean_span": "0.15 eV, or 7% of the shifts' mean size"}, "clean_face's_top_atoms'_binding_energies_in_r²SCAN_eV": ["O bonded to 3 Ru, 0.0 Å deep: 530.12", "Ru bonded to O and 9 Ru, 1.1 Å deep: 280.10", "Ru bonded to 9 Ru, 1.2 Å deep: 279.49", "Ru bonded to 12 Ru, 3.2 Å deep: 280.20"], "structure": {"about": "In Å, with z along the outward normal. The atoms with lines are numbered, and the rest of the species and the slab's nearest atoms follow.", "cell_ang": [[10.788, 0.0, 0.0], [-5.394, 9.343, 0.0], [0.0, 0.0, 22.0]], "atoms": ["Co1 0.00 0.00 0.00", "O2 2.48 -1.43 -0.16", "C3 1.51 -0.87 -0.68", "N4 0.00 0.00 1.63", "O5 0.01 0.00 2.77", "Ru6 1.36 0.79 -2.07", "Ru7 2.73 -1.57 -2.32", "C 0.00 1.74 -0.68", "O 0.00 2.86 -0.16", "C -1.51 -0.87 -0.68", "O -2.48 -1.43 -0.16", "O 2.89 1.67 -1.05", "Ru -2.73 -1.57 -2.32", "Ru 0.00 -1.57 -2.07", "Ru -1.36 0.79 -2.07", "Ru 0.00 3.16 -2.32", "Ru 4.07 -0.77 -4.34", "Ru 2.70 -3.14 -4.34", "Ru 1.30 -0.75 -4.33", "Ru 5.39 -1.47 -2.26", "Ru 3.97 -3.94 -2.26", "Ru 4.14 0.75 -2.26", "Ru 1.42 -3.96 -2.26", "Ru 0.00 1.51 -4.32", "Ru 2.69 1.55 -4.37", "Ru 2.72 3.21 -2.26", "O 0.00 -3.34 -1.05", "O 2.50 -7.67 -1.04", "O 0.00 6.23 -1.13", "Ru 2.67 -6.13 -2.26", "Ru 3.97 5.38 -2.26", "Ru 6.65 0.75 -2.26", "Ru 1.43 5.40 -2.26"]}, "run_times": ["the ground state of a slab in VASP, in PBEsol and then RPBE and then r²SCAN (77 atoms): 2,533 s on 16 vCPUs (Intel Xeon).", "a core hole of a slab in VASP, in PBEsol and then RPBE and then r²SCAN, 7 runs (77 atoms): 1,324 to 2,546 s each on 16 vCPUs (AMD EPYC, Intel Xeon)."]}